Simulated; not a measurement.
{"formula": "IrZn4", "space_group": "I4/m", "property": "orbital make-up of the electronic states", "method": {"name": "r²SCAN, with Löwdin's projections of the states", "program": "our DFT code", "known_error": "In our tests on 61 crystals, our DFT code and VASP agreed within 0.05 eV on a centre and 1 point on a share nine times in ten, but another choice of orbitals often changes a share by 10 to 60% of itself, and typically moves a centre by 0.1 eV, or by 0.3 for an early metal's d and 0.7 for a metal's p."}, "notes": ["Our DFT code projects the states on free atoms' orbitals, made orthogonal by Löwdin's method, and our own script averages over energy, so counts and shares are approximate.", "A shell's centre is the mean energy of the middle 80% of its filled states, over all its element's atoms, and its marks are the means around their 10% and 90% points. Its count includes its share of the bonds, so a formally empty shell has one too.", "In our tests against measurement (in arXiv:1505.05245 and arXiv:2007.11150), r²SCAN put the d states of Zn and Cd 1.6 to 3.2 eV too high.", "Energies are from the Fermi level, and states are counted down to −12 eV, or −17 for Zn 3d. A shell may have gaps between its marks, so its centre is a mean and needn't be a level. Weight in a distant band can pull a mark far out, and the centre too.", "Densities of states are of both spins, and are converged to about 5%, except beside narrow peaks and in dips. Those at the Fermi level are averaged over about 0.1 eV, so beside a steep edge they take in its tail.", "These states are calculated without spin–orbit coupling, which would split Ir 5d."], "caution": "Some of these results are doubtful; see the notes after them.", "structure": {"cell": {"a": 6.052, "c": 3.755}, "sites": [["Ir", "2a", 0, 0, 0], ["Zn", "8h", 0.2057, 0.3952, 0]], "relaxed_in": "r²SCAN", "starting_structure": "a calculated one from the Alexandria database"}, "values": {"filled_shells": {"Ir 5d": {"electrons_per_atom": 8.6, "centre_eV": -2.58, "lower_mark_eV": -5.6, "upper_mark_eV": -1.0}, "Zn 3d": {"electrons_per_atom": 10.0, "centre_eV": -7.58, "lower_mark_eV": -8.3, "upper_mark_eV": -6.9}}, "states_at_the_fermi_level_per_eV_per_atom": 0.31, "mean_states_per_eV_per_atom_in_ranges_from_the_fermi_level": {"−1.5 to 0 eV": 0.38, "−0.3 to 0 eV": 0.37, "0 to 0.3 eV": 0.26, "0 to 1.5 eV": 0.24}, "shares_at_the_fermi_level_percent": {"Ir 5d": 35, "Zn 3d": 2, "the rest": 63}, "states_at_the_fermi_level_per_eV_per_atom_of_its_element": {"Ir 5d": 0.54, "Zn 3d": 0.008}}, "ground_state": {"method": "r²SCAN", "program": "our DFT code", "energy_above_hull_meV_per_atom": 38, "magnetic_order": "none"}, "notes_on_the_results": {"notes": ["Within 1.5 eV of the Fermi level the density of states, per eV and atom and averaged over about 0.1 eV, is highest (0.56) at the lower end of that range. Within 1.5 eV of the Fermi level it is lowest (0.20) at +0.55 eV.", "The rest of the states lies in shells that aren't named, such as most elements' outer s, or in no orbital, as between the atoms. At the Fermi level it is so large that the named shells are a poor description. Most metals' empty p shells aren't projected on, so their neighbours' counts and shares take in part of that weight.", "The remaining notes are on the crystal's structure and ground state.", "Another structure of this formula, one built by analogy with a form of LiZn₄, in space group C2/c, lies 38 meV per atom below the crystal."]}, "run_times": {"this_property": ["Our DFT code, r²SCAN single point with density of states (5 atoms, 11×11×11 k-mesh, 21×21×21 k-mesh for the density of states): 13 s on 16 vCPUs (AMD EPYC)."]}}